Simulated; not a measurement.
{"material": "amorphous Y₆₅Zr₁₉Hf₁₀Ta₆ oxide", "nominal_atomic_percent": {"Hf": 3.7, "O": 63.03, "Ta": 2.22, "Y": 24.03, "Zr": 7.02}, "how_its_cells_were_made": "The learned potential PET-MAD-S 1.6 cooled 6 melts of about 100 atoms (starting temperature 3500 to 4300 K) at 85 to 700 K/ps, with its pressure corrected to DFT's, to 45% of their starting temperature, and then to 300 K in a few ps. VASP, in r²SCAN+rVV10 without spin, then relaxed each glass's atoms and volume at 0 K. Springs kept the hot anions from pairing. So fast a quench leaves more disorder than a real glass has, and the composition may really crystallise or unmix.", "cell": "Number 1 of 6. One cell's values scatter about the glass's.", "atoms_in_the_cell": {"Hf": 4, "O": 63, "Ta": 2, "Y": 24, "Zr": 7}, "structure": {"method": "A learned potential's quench, last relaxed in r²SCAN+rVV10 by our DFT code.", "cubic_cell_side_angstrom": 11.027, "positions_angstrom": {"Hf": [[9.61, 3.62, 1.06], [2.67, 3.33, 7.75], [5.6, 2.25, 8.47], [8.05, 4.37, 4.68]], "O": [[3.44, 9.52, 3.04], [7.34, 6.78, 8.42], [0.99, 3.66, 8.85], [6.15, 7.07, 3.07], [7.06, 8.56, 5.83], [2.06, 4.08, 0.39], [4.33, 2.32, 6.81], [1.45, 6.87, 7.39], [9.46, 4.64, 3.11], [1.64, 3.03, 5.94], [7.91, 7.51, 0.23], [2.41, 0.55, 5.06], [9.8, 8.08, 7.24], [0.62, 5.61, 4.75], [8.44, 2.07, 1.75], [9.51, 3.83, 6.06], [7.89, 4.48, 0.53], [3.67, 4.6, 4.76], [1.87, 1.12, 7.95], [7.42, 1.13, 8.5], [6.12, 9.97, 3.17], [3.53, 6.89, 3.39], [0.12, 2.59, 1.93], [10.77, 10.72, 9.41], [10.58, 5.43, 0.87], [8.56, 10.46, 3.69], [1.16, 7.92, 1.57], [4.69, 7.05, 6.28], [6.29, 5.13, 5.29], [10.24, 1.62, 7.51], [2.3, 2.81, 3.11], [2.93, 6.61, 10.45], [7.62, 9.44, 9.57], [0.26, 10.22, 5.94], [5.71, 6.16, 10.28], [2.92, 9.89, 0.38], [9.63, 2.51, 10.32], [4.96, 0.29, 8.5], [6.51, 0.46, 0.68], [6.02, 3.26, 10.18], [0.39, 8.22, 4.35], [7.1, 3.52, 7.67], [6.84, 4.32, 2.99], [5.45, 8.76, 0.63], [5.4, 10.66, 5.7], [10.48, 1.7, 4.61], [2.7, 9.52, 8.46], [9.44, 10.34, 0.94], [9.78, 5.64, 8.98], [1.32, 1.2, 10.96], [3.69, 2.57, 9.36], [5.3, 8.55, 8.65], [8.61, 6.29, 5.51], [9.01, 7.74, 2.93], [2.93, 8.89, 5.61], [5.39, 1.55, 3.32], [3.75, 1.67, 0.91], [3.57, 5.01, 8.24], [8.06, 0.15, 6.18], [0.83, 10.73, 2.53], [4.66, 4.49, 1.65], [0.25, 8.01, 9.89], [7.5, 2.38, 4.99]], "Ta": [[2.06, 2.48, 1.27], [6.26, 7.97, 10.18]], "Y": [[9.97, 0.74, 2.68], [3.26, 7.85, 1.31], [0.64, 9.11, 7.89], [8.28, 0.54, 10.52], [9.22, 7.79, 9.37], [2.54, 6.5, 5.34], [6.72, 10.14, 7.63], [3.77, 2.41, 4.67], [3.18, 0.32, 9.84], [3.52, 10.72, 6.79], [6.28, 2.77, 1.46], [7.75, 9.26, 1.9], [4.95, 8.59, 4.45], [10.41, 5.84, 6.79], [0.4, 3.59, 4.09], [0.61, 9.76, 0.42], [4.11, 4.59, 10.52], [9.29, 8.79, 5.14], [10.93, 6.72, 2.82], [7.79, 6.1, 1.98], [4.67, 10.84, 1.75], [0.79, 5.76, 10.13], [7.6, 4.79, 9.43], [3.48, 7.29, 8.36]], "Zr": [[8.42, 2.1, 6.81], [1.69, 9.74, 4.09], [6.7, 6.72, 6.48], [6.84, 0.41, 4.46], [5.0, 5.36, 3.46], [0.18, 1.74, 9.29], [0.64, 1.15, 6.1]]}}, "density": {"method": "The volume that VASP's r²SCAN+rVV10 gave after the learned potential's quench.", "known_error": "It was 4% from the measured density (root mean square) in 45 oxide glasses and dense films.", "g_per_cm3": 6.01}, "thermal_conductivity": {"method": "Calculated by the harmonic theory of Allen and Feldman, in r²SCAN+rVV10 without spin, by our plane-wave PAW DFT code. That relaxed the cell's atoms again at its volume, to 0.003 eV/Å, and found its force constants by perturbation theory, at 500 eV and Γ. They were interpolated to 4×4×4 wavevectors, with the long-ranged forces of the Born charges. A mode's diffusivity sums its couplings to the others by the heat flux, and we gave that sum's delta function a Gaussian's standard deviation of 1 meV, which is four spacings of the lower half of the modes. The modes have Bose–Einstein statistics, and the structure is frozen at every temperature. Anharmonicity, the long free paths of sound waves, any electrons' heat and a film's interfaces are left out.", "known_error": "It usually reads low, and it failed its check on films. For about 55 bulk oxide glasses at room temperature, it gave a median 0.8 of the measured value, and 0.65 to 1.1 for eight in ten. About a quarter of those were measured as diffusivities, which we multiplied by our own heat capacities. For 19 oxide and nitride films the median was 0.8 too, but that range was 0.5 to 1.6, and it predicted the changes between one laboratory's films no better than assuming none. In–Zn and In–Ga–Zn oxides read 0.45 to 0.75, and no oxide of Hf or Zr could be checked. Other temperatures are nearly unchecked, and the cold values can be much lower still, as Si₃N₄'s was at 100 K.", "cautions": ["Some of these results are doubtful; see the notes after them."], "at_300_k_w_per_m_k": 0.936, "along_x_y_and_z_at_300_k_w_per_m_k": [0.939, 0.928, 0.941], "by_temperature_w_per_m_k": {"100 K": 0.486, "150 K": 0.669, "200 K": 0.793, "250 K": 0.878, "300 K": 0.936, "400 K": 1.01, "500 K": 1.04, "600 K": 1.06}, "notes_on_the_results": {"cautions": ["In this cell, the Bragg reflections are near or over our limit for a glass, so there may be some crystalline order."]}}, "dielectric_response": {"method": "Perturbation theory in r²SCAN+rVV10 by our DFT code, on a shifted 2×2×2 mesh, with the ions' part from the harmonic modes at Γ. One soft mode can dominate that part in a cell.", "known_error": "These weren't themselves checked against measurements. In 356 oxide cells both constants were a median 2% above those of a method in VASP, whose static constant erred by about 25% against measured oxides. That one was 1.6 to 1.8 times too high for five of nine films with much La or Zr, and only 0.4 to 0.6 of the four highest measured constants, those of Nb₂O₅, SrTa₂O₆, LaLuO₃ and a bismuth borate.", "electronic_dielectric_constant": 4.17, "static_dielectric_constant": 19.7, "mean_born_charges_e": {"Hf": 4.72, "O": -2.48, "Ta": 5.33, "Y": 3.86, "Zr": 4.85}}, "notes_on_the_results": {"remarks": ["2 of the 6 melts showed Bragg peaks at first, and ended amorphous only when cooled again, faster."]}, "run_times": ["r²SCAN+rVV10 relaxation, perturbation theory with a field and Allen–Feldman sums in our DFT code (100 atoms): 632 s on 16 vCPUs (AMD EPYC)."]}